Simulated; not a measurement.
{"formula": "V4CoIr5", "space_group": "P4/mmm", "property": "magnetocrystalline anisotropy and orbital moments", "method": {"name": "r²SCAN with spin–orbit coupling, in the projected form, by second variation, summed by tetrahedra", "program": "dft", "known_error": "On 20 ferromagnetic metals in our tests, given their measured structures and orders, it had the measured easy direction for 16 and the anisotropy constant within a factor of two for 10, but another order can reverse its sign. r²SCAN has no unique form for spins that can tilt. On 60 random magnets with small cells, in the DFT code but with smearing, older PAW data and coarser k-meshes, the spin–orbit part in its multicollinear form, which we trust less, differed from the projected form's by a median of 21%, and had the other sign for 6. In the projected form, second variation came within 10% of self-consistent runs for 56 of the 58 of those that had both."}, "notes": ["The anisotropy field is 2K/M, the magnetic hardness is √(K/μ₀M²), and the bound on the energy product is for a coercivity as large as that field.", "With so heavy an element, second variation can be a third off a self-consistent result.", "The anisotropy is for 0 K, and includes the dipolar energy. We haven't tested the orbital moments against measurements.", "An element's sites are numbered as they come in the structure.", "The remaining notes are on the crystal's structure and ground state.", "r²SCAN puts the magnetic metals Cr, Fe and Co too low in energy beside many of their compounds, so one that has been made can seem unstable, most of all where that element is among its competing phases.", "r²SCAN can give a metal moments that are too large, or that the real one lacks, and can choose the wrong order."], "caution": "The crystal's structure or ground state is in some doubt; see the notes after the results.", "structure": {"cell": {"a": 2.733, "c": 18.065}, "sites": [["V", "2g", 0, 0, 0.1972], ["V", "2g", 0, 0, 0.3993], ["Co", "1a", 0, 0, 0], ["Ir", "1d", 0.5, 0.5, 0.5], ["Ir", "2h", 0.5, 0.5, 0.0982], ["Ir", "2h", 0.5, 0.5, 0.2987]], "relaxed_in": "r²SCAN", "starting_structure": "a calculated one from the Alexandria database"}, "values": {"anisotropy_constant_MJ_per_m3": 0.57, "anisotropy_energy_meV_per_magnetic_atom": 0.48, "easy_axis": "c", "direction_is_clear_of_the_k_point_error": true, "anisotropy_field_T": 6.5, "magnetic_hardness_parameter": 3.83, "bound_on_the_energy_product_kJ_per_m3": 10, "spin_magnetisation_T": 0.22, "orbital_moments_μB": {"spins along c": {"V1": 0.001, "Co": 0.07, "Ir1": 0.001, "Ir2": 0.053}, "spins along a": {"V1": -0.012, "Co": 0.095, "Ir1": 0.007, "Ir2": 0.046}}}, "ground_state": {"method": "r²SCAN", "program": "dft", "energy_above_hull_meV_per_atom": 99, "magnetic_order": "ferromagnetic", "kind_of_order_is_decided_in_this_method": false}, "notes_on_the_results": {"notes": ["Spin–orbit coupling is added to the collinear state by second variation. In r²SCAN the spin moments within atomic spheres are V1 −0.11, V2 0.04, Co 2.20, Ir2 0.30 μB. The magnetic atoms are taken to be those of Co.", "The easy axis is c. Spins at right angles to it, along a, cost 0.48 meV per magnetic atom more, so K = 0.57 MJ/m³, to within about 0.11 from the k-points and how they are summed.", "In meV per magnetic atom, the energy along a less that along c is made of +0.53 from spin–orbit coupling in second variation with smearing, +0.02 from removing the smearing and −0.07 from the dipolar fields between the atoms (without a sample's shape). Half the change in each element's spin–orbit energy is V +0.03, Co −0.61, Ir +1.15. That splits what two elements cause together equally between them, and would add up to the first part if second order were exact.", "Orbital moments are means over a site's atoms, projected on orthogonalised (Löwdin) atomic orbitals, in second variation, and positive where parallel to the atom's spin.", "The dipolar part is summed over the spin density of the run without spin–orbit coupling. It leaves out each atom's field on itself, taking an atom to be all the points that lie nearest to it.", "In its projected form, r²SCAN sees the spin density only along the direction that is being tested, so a tilt of the spins away from that direction has no exchange field.", "The finest k-mesh has 8,748 points. The directions' energies are summed on it by tetrahedra, which have no smearing but converge more slowly with the k-mesh. The density, the spin and orbital moments and the elements' shares have a Gaussian smearing of 0.1 eV. The PAW data and the cutoff, of 627 eV, are the defaults of the DFT code.", "The remaining notes are on the crystal's structure and ground state.", "The magnetic order is undecided, since the lowest states are too close to rank with confidence."]}, "run_times": {"this_property": ["r²SCAN single point (10 atoms, 324 k-points, spin-polarised): 77 s on 4 vCPUs (Intel Xeon).", "NumPy and SciPy, dipolar sum over the spin density: 10 s on 4 vCPUs (Intel Xeon).", "r²SCAN single point with force-theorem magnetic anisotropy, continued from the converged state, 3 runs (10 atoms, 324 k-points, spin-polarised): from 3.0 min to 22 min (8,748-point k-mesh for the non-self-consistent bands) on 4 vCPUs (Intel Xeon), summing to 35 min.", "Together these used 2.4 vCPU-hours."]}}